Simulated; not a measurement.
{"formula": "PbSnBr4", "space_group": "C2/m", "property": "relaxed structure and formation energy", "method": {"name": "r²SCAN+rVV10", "program": "dft", "known_error": "On layered crystals in our tests, it missed measured formation enthalpies by 0.08 eV per atom and volumes by 1.9% on average. Its competing phases and elements may have used any of our builds. Put on one zero, their energies agreed within 0.13 meV per atom in nine of ten, but about one magnetic run in fifty ended in another state."}, "notes": ["A learned potential took the relaxation's first steps, and DFT finished it. No distortion of lower symmetry was looked for, except any that an order of spins or orbitals brings, so the crystal may be unstable against one.", "The values with spin–orbit coupling rest on a further run, with no atom moved. All the others leave it out. In our tests on four compounds of Pb, formation energies lay 0.12 eV per atom below measured enthalpies on average without the coupling, and 0.03 below with it.", "The hull is built from a list of measured and predicted phases of these elements, in the same method. Most of those were relaxed by a learned potential and then loosely by DFT, which in a few left the potential's cell as it was.", "Without spin–orbit coupling, which lowers free atoms of Tl, Pb, Bi and Po, the cohesive energy is too high.", "A label such as Br1 counts that element's sites, in the structure's order.", "The formation energy is relative to fcc Pb, grey Sn and solid Br₂.", "Our list of phases has no other structure of this formula, so none was compared.", "Without spin–orbit coupling, the gap in r²SCAN+rVV10 of a halide of Tl or Pb is typically about 10% too narrow.", "With spin–orbit coupling a gap in r²SCAN+rVV10 is usually too narrow, so it needn't be nearer the real one than the gap without."], "values": {"formation_energy_eV_per_atom": -0.896, "energy_above_hull_meV_per_atom": 48, "cohesive_energy_eV_per_atom": 2.98, "band_gap_eV": 2.21, "gap_is_direct": false, "least_direct_gap_eV": 2.38, "density_g_per_cm3": 5.19, "volume_Å3_per_atom": 34.43, "magnetic_order": "none", "formation_energy_with_spin_orbit_eV_per_atom": -0.843, "band_gap_with_spin_orbit_eV": 1.93, "least_direct_gap_with_spin_orbit_eV": 2.08, "dimensions_of_bonding": 2, "is_polar": false, "nearest_neighbours_Å": {"Sn–Br": 2.99, "Pb–Br": 3.03}, "neighbours": {"Pb": "6 Br (4 at 3.03 and 2 at 3.04 Å) [PbBr₆ octahedron]", "Sn": "6 Br (2 at 2.99 and 4 at 3.00 Å) [SnBr₆ octahedron]", "Br1": "2 Sn at 3.00 Å and 1 Pb at 3.04 Å", "Br2": "1 Sn at 2.99 Å and 2 Pb at 3.03 Å"}, "lowest_mixture_of_other_formulas": [{"formula": "PbBr2", "space_group": "Pnma", "share_of_atoms": 0.5, "formation_energy_eV_per_atom": -1.055, "structure_is_from": "the Materials Project"}, {"formula": "SnBr2", "space_group": "Pnma", "share_of_atoms": 0.5, "formation_energy_eV_per_atom": -0.832, "structure_is_from": "the Materials Project"}], "energy_above_that_mixture_meV_per_atom": 48}, "structure": {"cell": {"a": 14.687, "b": 4.35, "c": 7.53, "beta": 120.81}, "sites": [["Pb", "2a", 0, 0, 0], ["Sn", "2d", 0, 0.5, 0.5], ["Br", "4i", 0.1324, 0, 0.4701], ["Br", "4i", 0.3669, 0, 0.0381]], "relaxed_in": "r²SCAN+rVV10", "before_relaxation": {"source": "a calculated one from the Alexandria database", "space_group": "C2/m", "cell": {"a": 15.757, "b": 4.441, "c": 7.67, "beta": 118.87}, "sites": [["Pb", "2a", 0, 0, 0], ["Sn", "2d", 0, 0.5, 0.5], ["Br", "4i", 0.12, 0, 0.4574], ["Br", "4i", 0.3788, 0, 0.0505]]}}, "notes_on_the_results": {"notes": ["Through its 6 Br, Pb shares edges with 2 Pb and 4 Sn. Through its 6 Br, Sn shares edges with 4 Pb and 2 Sn.", "The strongest bonds, judged by their lengths, form layers, and the shortest contact between those is Br–Br at 3.85 Å.", "No moments survive from a start with parallel spins.", "The band gap is indirect, from a point near k = (0, 0.34, 0) to the zone-boundary point k = (1, 0, 0). The least direct gap lies at the zone-boundary point k = (1, 0, 0). Here k is in the reciprocal axes of the conventional cell."]}, "run_times": {"relaxation_and_ground_state": ["The learned potential PET-MAD, first guess at the structure, which DFT may not use (6 atoms): 10 s on 4 vCPUs (Intel Xeon).", "r²SCAN+rVV10 single point, 2 runs (6 atoms): 10 s (45 k-points, spin-polarised) and 11 s (36 k-points) on 4 vCPUs (Intel Xeon).", "r²SCAN+rVV10 relaxation (6 atoms, 45 k-points, 7 steps): 15 s on 4 vCPUs (Intel Xeon).", "r²SCAN+rVV10 relaxation (6 atoms, 200 k-points, 2 steps): 7 s on 16 vCPUs (AMD EPYC).", "r²SCAN+rVV10 single point with band energies, 3 runs (6 atoms, 48 k-points): from 6 s (bands at 13 k-points) to 19 s (bands at 91 k-points) on 4 vCPUs (Intel Xeon), summing to 32 s.", "r²SCAN+rVV10+SOC single point with band energies, 2 runs (6 atoms, 36 k-points): 3 s (bands at 11 k-points) and 9 s (with a search for the band edges over many further k-points) on 16 vCPUs.", "Together these used 10 vCPU-minutes."]}}